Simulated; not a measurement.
{"reaction": "[Ag(OtBu)]2 → 2 Ag(OtBu)", "what": "Splitting the dimer of (tert-butoxo)silver, in the gas", "ligands": {"OtBu": "tert-butoxo"}, "about": "Each species is calculated as one uncharged molecule in vacuum, in its lowest form found, whatever its form in a real solid, liquid or vapour. Molecules are chosen to fill series, and some have never been made.", "series": ["Splitting the dimer of M(OtBu), in the gas", "Splitting the dimer of AgZ, in the gas"], "method": {"program": "The DFT code, in Gaussian basis sets, with all electrons and scalar relativity (X2C).", "structures": "Shapes, conformers and spins were searched with the learned potential OrbMol-v2. The lowest few of each spin were then relaxed in PBE0-D3(BJ), which also gave the harmonic vibrations. That used x2c-TZVPPall on C and H, and the energies' basis on other atoms.", "energies": "Single points on those structures, each with a search for lower electronic states, in x2c-TZVPPall (quadruple zeta from K on) with added diffuse functions, and with no counterpoise correction. Open shells are unrestricted, and so is a singlet where that lowers it. Each species has the spin that is lowest in ωB97M-V, which is the main method. ωB97M(2) is a double hybrid. Its second-order term can fail badly for a partly filled d shell, above all in the first row.", "CCSD(T)": "On restricted Hartree–Fock orbitals, in x2c-TZVPPall, plus MP2's change on going to x2c-QZVPPall with added diffuse functions. Hf to Hg instead have cc-pwCVTZ-PP and cc-pwCVQZ-PP, with core potentials. The valence is correlated, with any shells just under it, and the rest is frozen. It isn't extrapolated to a complete basis.", "thermal_terms": "An ideal gas at 1 bar, of rigid rotors with PBE0-D3(BJ)'s unscaled harmonic vibrations. The entropy of modes under about 100 cm⁻¹ is damped by Grimme's formula. Only one conformer counts, so entropies and free energies of floppy molecules are rough. All the methods share these terms, and the spin–orbit shift.", "charges_and_bond_orders": "Intrinsic charges and spin populations come from the DFT code's own form of intrinsic atomic orbitals, and bond orders are Wiberg–Mayer indices in similar orbitals.", "spin_orbit_coupling": "Its shift is that of self-consistent two-component PBE0, in a triple-zeta basis with spin–orbit core potentials on heavy atoms. A light degenerate radical has its first-order lowering instead, and a free F, Cl or Br atom has its hydride's shift plus that lowering (an atom's from the DFT code's built-in PBE atom)."}, "check_against_measurements": "This reaction counts as unchecked, as the check had too few cases like it. On 20 measured enthalpies of splitting dimers (halides of Li, Na, K, Al, Ga, In, Sn and Fe, and Al2Me6), ωB97M-V is off by a mean of 5 kJ/mol (3.1%), and passes the marks that were set beforehand.", "check_of_the_search": "Of 139 random reactions that were searched again, with 2.5 times the effort and other random starts, 0 of 263 species and 2 of 32 saddles came out over 4 kJ/mol lower. The largest fall in a barrier was 41 kJ/mol (13%). The reaction enthalpies moved by a mean of 0.1 kJ/mol (0.04%). That leaves out 1 whose repeat hadn't ended.", "products_less_reactants": {"enthalpy_at_298_K_kJ_per_mol": {"ωB97M-V": 191.1, "PBE0-D3(BJ)": 174.7, "r²SCAN-D4": 178.3, "ωB97M(2)": 191.7, "CCSD(T)": 187.0}, "agreement": "The 5 values agree on its sign. They span 17 kJ/mol, or 9% of ωB97M-V's.", "its_parts_kJ_per_mol": {"ωB97M-V electronic energy": 195.3, "spin–orbit shift": 0.8, "PBE0-D3(BJ) zero-point energy": -2.3, "heating to 298 K": -2.7}, "PBE0-D3(BJ)_entropy_at_298_K_J_per_mol_K": 181, "ωB97M-V_Gibbs_energy_at_1_bar_kJ_per_mol": {"298 K": 137, "500 K": 97, "700 K": 57}, "D3(BJ)_dispersion's_part_of_PBE0's_value_kJ_per_mol": 22.6}, "ceilings_on_the_rate": {"method": "A rough ceiling, as no path was searched: the equilibrium constant, times the rate at which the two products would rejoin if every collision of hard spheres 5 Å across did so, and at most kT/h. A barrier to rejoining, a change of spin or the need to line up makes the real rate lower, perhaps by powers of ten. It's the forward rate alone, in the high-pressure limit, so a small molecule at a reactor's pressure can be far slower, and a surface far faster. The rates aren't checked against measurements, and an error of 10 kJ/mol changes one 8-fold at 300 °C. The methods share their entropies, whose error can be tenfold too, and isn't in the spread.", "200 °C": {"log10_of_the_rate_per_s": {"ωB97M-V": -2.0, "PBE0-D3(BJ)": -0.2, "r²SCAN-D4": -0.6, "ωB97M(2)": -2.1, "CCSD(T)": -1.6}, "spread_across_methods_in_powers_of_ten": 1.9, "in_ωB97M-V": {"set_by": "the products' parting", "ΔH_kJ_per_mol": 188, "log10_of_the_prefactor_of_exp(−ΔH/RT)_per_s": 18.8}}, "300 °C": {"log10_of_the_rate_per_s": {"ωB97M-V": 1.7, "PBE0-D3(BJ)": 3.2, "r²SCAN-D4": 2.9, "ωB97M(2)": 1.7, "CCSD(T)": 2.1}, "spread_across_methods_in_powers_of_ten": 1.5, "in_ωB97M-V": {"set_by": "the products' parting", "ΔH_kJ_per_mol": 187, "log10_of_the_prefactor_of_exp(−ΔH/RT)_per_s": 18.7}}, "400 °C": {"log10_of_the_rate_per_s": {"ωB97M-V": 4.4, "PBE0-D3(BJ)": 5.6, "r²SCAN-D4": 5.3, "ωB97M(2)": 4.3, "CCSD(T)": 4.7}, "spread_across_methods_in_powers_of_ten": 1.3, "in_ωB97M-V": {"set_by": "the products' parting", "ΔH_kJ_per_mol": 185, "log10_of_the_prefactor_of_exp(−ΔH/RT)_per_s": 18.7}}}, "species": [{"species": "[Ag(OtBu)]2", "name": "(tert-butoxo)silver dimer", "formula": "C8H18Ag2O2", "spin": "singlet", "spins_tried": ["singlet", "quintet"], "starts_relaxed": {"by the learned potential": 70, "by DFT, until clearly higher": 6}, "in_PBE0-D3(BJ)": {"bonds_to_the_centre": [{"ligand": "OtBu", "count": 2, "binds": "bridging", "distances_Å": {"Ag–O": [2.215, 2.215]}, "sum_of_those_bonds'_orders": 0.6, "ligand's_intrinsic_charge_e": -0.67}], "angles_degrees": {"O–Ag–O": [99]}, "distance_between_the_centres_Å": 2.875, "bond_order_between_the_centres": 0.0, "centre's_charge_e": {"intrinsic": 0.67, "Bader": 0.61}, "dipole_moment_D": 1.12, "highest_filled_level_eV": -6.03, "orbital_gap_eV": 3.96, "zero_point_energy_kJ_per_mol": 653.5, "entropy_at_298_K_J_per_mol_K": 564, "strongest_harmonic_infrared_bands_[cm⁻¹,km/mol]": [[986, 126], [1214, 220], [3027, 100], [3111, 220], [3133, 92]], "atoms_Å": "Ag 0.000 0.000 0.000; C 3.256 -1.974 -2.412; C 2.243 -1.880 -1.274; C 1.109 -2.872 -1.515; C 2.926 -2.192 0.054; O 1.757 -0.570 -1.223; H 3.695 -2.971 -2.489; H 4.056 -1.249 -2.257; H 2.766 -1.743 -3.363; H 1.461 -3.905 -1.559; H 0.370 -2.798 -0.709; H 0.603 -2.642 -2.458; H 2.201 -2.112 0.870; H 3.348 -3.199 0.072; H 3.725 -1.473 0.239; Ag 0.481 0.284 -2.820; C -3.303 1.299 -0.594; C -2.492 0.845 -1.804; C -2.729 -0.642 -2.052; C -2.906 1.643 -3.037; O -1.140 1.098 -1.550; H -4.376 1.151 -0.740; H -3.118 2.356 -0.400; H -2.998 0.731 0.290; H -3.779 -0.868 -2.252; H -2.139 -0.977 -2.911; H -2.414 -1.223 -1.179; H -2.314 1.324 -3.901; H -3.962 1.505 -3.279; H -2.719 2.705 -2.872"}}, {"species": "Ag(OtBu)", "name": "(tert-butoxo)silver", "formula": "C4H9AgO", "spin": "singlet", "spins_tried": ["singlet", "triplet"], "starts_relaxed": {"by the learned potential": 30, "by DFT, until clearly higher": 2}, "in_PBE0-D3(BJ)": {"bonds_to_the_centre": [{"ligand": "OtBu", "count": 1, "distances_Å": {"Ag–O": 2.029}, "bond_order": 0.64, "relaxed_force_constant_N_per_m": 191, "ligand's_intrinsic_charge_e": -0.59}], "centre's_charge_e": {"intrinsic": 0.59, "Bader": 0.55}, "dipole_moment_D": 3.84, "highest_filled_level_eV": -6.28, "orbital_gap_eV": 3.58, "zero_point_energy_kJ_per_mol": 325.6, "entropy_at_298_K_J_per_mol_K": 372, "strongest_harmonic_infrared_bands_[cm⁻¹,km/mol]": [[1218, 71], [1247, 71], [3013, 61], [3092, 95], [3129, 67]], "atoms_Å": "Ag 0.000 0.000 0.000; C -1.581 0.966 -2.779; C -0.453 1.850 -2.252; C -0.745 3.312 -2.603; C 0.870 1.429 -2.888; O -0.382 1.797 -0.861; H -1.374 -0.083 -2.538; H -2.524 1.244 -2.305; H -1.697 1.044 -3.863; H -1.684 3.621 -2.141; H -0.820 3.454 -3.684; H 0.052 3.949 -2.218; H 0.856 1.527 -3.976; H 1.080 0.381 -2.646; H 1.683 2.039 -2.491"}}], "notes_on_the_results": {"remarks": ["The dimer is bridged by 2 OtBu."]}, "run_times": ["search over shapes, conformers and spins, with the learned potential OrbMol-v2, 2 runs (15 to 30 atoms): 43 to 146 s each on 4 vCPUs (AMD EPYC, Intel Xeon).", "PBE0-D3(BJ) relaxations and vibrations, in the DFT code (30 atoms): 150 s on one H200.", "single points in four functionals, with PBE0's charges and bond orders, in the DFT code (30 atoms): 329 s on 16 vCPUs (AMD EPYC).", "PBE0-D3(BJ) relaxations and vibrations, in the DFT code (15 atoms): 194 s on 8 vCPUs (AMD EPYC).", "single points in four functionals, with PBE0's charges and bond orders, in the DFT code (15 atoms): 294 s on 8 vCPUs (AMD EPYC).", "PBE0 single points without and with spin–orbit coupling, in the DFT code (30 atoms): 38 s on 16 vCPUs (AMD EPYC).", "CCSD(T) in a triple-zeta basis, and MP2 in a quadruple-zeta one, in the DFT code (30 atoms): 72 s on one H200.", "PBE0 single points without and with spin–orbit coupling, in the DFT code (15 atoms): 31 s on 4 vCPUs (AMD EPYC).", "CCSD(T) in a triple-zeta basis, and MP2 in a quadruple-zeta one, in the DFT code (15 atoms): 238 s on 16 vCPUs (AMD EPYC)."]}